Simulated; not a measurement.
{"formula": "KPuTiO6", "space_group": "P-31c", "property": "magnetic ground state among collinear orders", "method": {"name": "r²SCAN", "program": "dft", "known_error": "On compounds of Ce, Yb and the actinides in our tests, it told rightly whether a magnet has a net moment or is an antiferromagnet in 29 of 41, and gave moments to 30 of 43 that have no magnetic order."}, "notes": ["The moments are spins alone, and a site's is that within a sphere whose radius is about 0.4 of its atom's shortest bond.", "The values with spin–orbit coupling rest on a further run, with no atom moved and the spins started along c. All the others leave it out. A small change in an actinide's spin doesn't show that the coupling matters little.", "A partly filled 5f shell has several states in r²SCAN, and a calculation can end in one that is up to 0.1 eV per atom above the lowest, with another gap and another ranking of the magnetic orders.", "The moments on plutonium are the spins alone, without the orbital moment, which opposes the spin and is usually as large or larger. The real moments on plutonium, and their order, may be quite different, or they may vanish.", "r²SCAN puts the filled 5f levels of plutonium too high and the empty ones too low, so the real gap may be much wider than r²SCAN's, as it was by 1.5 to 2 eV in our tests of three dioxides.", "With spin–orbit coupling a gap in r²SCAN is usually too narrow, so it needn't be nearer the real one than the gap without.", "The nearest spins form triangles, whose three spins can't all be opposed. So a non-collinear order, which this search leaves out, may be lower."], "caution": "Some of these results are doubtful; see the notes after them.", "structure": {"cell": {"a": 5.34, "c": 11.673}, "sites": [["K", "2b", 0, 0, 0], ["Pu", "2c", "1/3", "2/3", 0.25], ["Ti", "2d", "2/3", "1/3", 0.25], ["O", "12i", 0.0039, 0.3811, 0.6589]], "relaxed_in": "r²SCAN", "starting_structure": "a calculated one from the Alexandria database"}, "values": {"magnetic_order": "antiferromagnetic", "kind_of_order_is_decided_in_this_method": false, "net_moment_μB_per_formula_unit": 0.0, "site_moments_μB": {"Pu": [1.15, -1.15], "O": [0.06, -0.06]}, "with_spin_orbit": {"sizes_of_spin_moments_μB": {"Pu": 1.05}}, "without_it_on_the_same_k_points": {"sizes_of_spin_moments_μB": {"Pu": 1.15}}, "list_of_orders": [{"order": "the ground state's order (spins opposed in 2/3 of the Pu–Pu pairs at 5.34 Å and 1/3 at 6.60 Å)", "energy_meV_per_magnetic_atom": -0.4}, {"order": "spins opposed in 2/3 of the Pu–Pu pairs at 5.34 Å and 2/3 at 6.60 Å", "energy_meV_per_magnetic_atom": -0.4}, {"order": "spins opposed in 2/3 of the Pu–Pu pairs at 5.34 Å and half at 6.60 Å", "energy_meV_per_magnetic_atom": -0.3}, {"order": "parallel spins", "energy_meV_per_magnetic_atom": 0}]}, "ground_state": {"method": "r²SCAN", "program": "dft", "energy_above_hull_meV_per_atom": 105}, "notes_on_the_results": {"notes": ["By their coarse meshes of k-points, the list's energies can be several meV off.", "The lowest orders that were compared lie within 1 meV per magnetic atom of each other, so in this method the crystal would order only below about 10 K, if at all, unless other pairs of spins couple more strongly.", "The magnetic order is undecided, since the lowest states are too close to rank with confidence. One of them has a net moment of 1.0 μB per formula unit, and the values are for another. Spins are opposed in 2/3 of the Pu–Pu pairs at 5.34 Å and in 1/3 at 6.60 Å. The spins form (100) layers 1.5 to 3.1 Å apart, two up and two down.", "This is the lowest state found from seven collinear starts. The list's distances and energies, per Pu, are from rougher runs with fewer k-points, on the structure relaxed from parallel spins. With the full k-points, and relaxed only where that promised a gain, this state lies 0.4 meV per Pu below parallel spins. Relaxing this order promised next to no gain, so its structure is the one to which the parallel start relaxed. The gap depends on the order: in r²SCAN and on the same k-points, another state, with a net moment of 1.0 μB per formula unit, has a gap that is 0.10 eV narrower. The list leaves out further states, from 0.0 up.", "The ground state's band edges weren't searched for again with spin–orbit coupling, so its gap with that may be too wide."]}}